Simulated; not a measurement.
{"formula": "CaBi2HfO6", "space_group": "R3", "property": "band gap under pressure", "method": {"name": "r²SCAN, from cells of slightly less and more volume with the shape and atoms relaxed, at 0 K", "program": "dft", "known_error": "In our tests of r²SCAN on nine mostly stiff crystals without moments, the gap's dE/d ln V was on average 1.0 eV from the measured one and its dE/dP 7 meV per GPa, though a soft crystal's error per GPa can be many times that."}, "notes": ["The slopes leave out spin–orbit coupling, which can change them.", "The remaining notes are on the crystal's structure and ground state.", "With spin–orbit coupling a gap in r²SCAN is usually too narrow, so it needn't be nearer the real one than the gap without."], "caution": "Some of these results are doubtful; see the notes after them.", "structure": {"cell": {"a": 5.913, "c": 14.847}, "sites": [["Ca", "3a", 0, 0, 0], ["Bi", "3a", 0, 0, 0.2172], ["Bi", "3a", 0, 0, 0.7148], ["Hf", "3a", 0, 0, 0.5053], ["O", "9b", 0.0123, 0.4195, 0.78], ["O", "9b", 0.0284, 0.7519, 0.6079]], "relaxed_in": "r²SCAN", "starting_structure": "a calculated one from the Alexandria database"}, "values": {"gap_slope_with_pressure_meV_per_GPa": -11.2, "gap_slope_with_log_volume_eV": 0.73, "least_direct_gap_slope_with_log_volume_eV": 0.9, "hydrostatic_bulk_modulus_GPa": 65.5}, "ground_state": {"method": "r²SCAN", "program": "dft", "energy_above_hull_meV_per_atom": 54, "band_gap_eV": 3.6, "band_gap_with_spin_orbit_eV": 3.01, "magnetic_order": "none"}, "notes_on_the_results": {"notes": ["With 2% less and more volume (steps of 0.02 in ln V), and the shape and atoms relaxed, the pressure changes by +1.49 and −1.13 GPa, which is a bulk modulus of 65.5 GPa. Each 1% of volume changes a by 0.21% and c by 0.57%.", "The r²SCAN gap changes by −14 meV when squeezed and by +15 meV when stretched, so dE/d ln V is 0.73 eV and dE/dP is −11.2 meV per GPa.", "The least direct gap changes by −17 meV when squeezed and by +19 meV when stretched, so its dE/d ln V is 0.90 eV and its dE/dP is −13.7 meV per GPa.", "A slope of under 1 eV in the volume is within the method's error, so even its sign is unsure.", "The remaining notes are on the crystal's structure and ground state.", "Without spin–orbit coupling, a wide gap in r²SCAN of an oxide of Bi is typically within about 10% of the measured edge of absorption."]}, "run_times": {"this_property": ["r²SCAN relaxation in a fixed cell, 5 runs (10 atoms, 320 k-points): from 8 s (4 steps) to 34 s (6 steps) on 16 vCPUs, summing to 95 s.", "r²SCAN single point with band energies, 3 runs (10 atoms, 4×4×4 k-mesh, bands at 45 k-points): 28 to 29 s each on 4 vCPUs (Intel Xeon), summing to 85 s.", "Together these used 31 vCPU-minutes."]}}